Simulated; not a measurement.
{"material": "amorphous SiO₂/largely crystalline HfO₂ with an oxide layer of 75% Mg and 25% Zr", "family": "dipole layers between amorphous silica and largely crystalline hafnia", "design": {"dopant": "Zr", "codopant": "Mg", "share": 75}, "added_cations_1e14_per_cm2": {"Mg": 5.44, "Zr": 1.81}, "method": "Learned potentials made this structure. NEP89 quenched the two films, and PET-MAD relaxed them, and then, with every mass set to 25 u, melted the middle of the stack at 5000 K, held it at 3200 K for 4.5 ps, cooled it to 1400 K in 9 ps and then to 100 K, and relaxed it. r²SCAN at 500 eV (PAW, Γ point, dipole correction) then relaxed it for up to 12 steps, towards 0.12 eV/Å. Atoms tagged 0 stayed where the potentials put them, and those tagged 2 moved as one body. The undoped stacks' and crystalline oxides' values were calculated beforehand in the DFT code, with the same PAW files. A threshold shift is the vacuum step of a blank, which is the same stack with a layer of HfO₂, less this stack's.", "check_against_measurements": "This method missed its check: for six elements, differences between mean shifts were 0.32 V off, where 0.25 was allowed and predicting no change gives 0.44. That supports a large change's direction, and not its size. The other quantities are unchecked. No measured shift was compared for Zr.", "limits": "There is no silicon channel, gate metal or fixed charge, and the layer was put at the interface by hand. The potentials have no explicit long-range electrostatics. PET-MAD's energies favour large dipoles more than r²SCAN's do, so it probably exaggerates differences between layers. The slab's free faces can set its gap. The melt's height is fixed by an assumed volume for each oxide, which the added thickness mostly repeats.", "note": "This is one small glass. Its step scatters from glass to glass by 0.6 to 1.2 V, depending on the layer, so only the mean of many is a prediction. A state's shares are as the DFT code divides it among the atoms, and another division would give other shares.", "zero_of_the_shifts": "The blank only adds HfO₂ to HfO₂, which should shift nothing, yet its vacuum step lies 0.26 ± 0.05 V from that of the stack with no layer, for an unknown cause. So the zero of these shifts is unsure by about that much, and those from the blank were mostly more negative than the measured ones. This layer's mean shift is negative from the blank and positive from the stack with no layer, so the calculation doesn't show which way it moves a threshold.", "threshold_shift_of_all_cells_V": {"mean": -0.155, "standard_error": 0.074, "cells": 128, "mean_from_the_stack_with_no_layer": 0.11}, "r2SCAN": {"vacuum_step_hafnia_less_silica_eV": -2.164, "slab_gap_eV": 3.445, "highest_filled_state_shares": {"O": 0.95, "Si": 0.03, "Hf": 0.0, "Mg": 0.01, "Zr": 0.0}, "lowest_empty_state_shares": {"O": 0.4, "Si": 0.0, "Hf": 0.57, "Mg": 0.0, "Zr": 0.03}, "threshold_shift_V": 1.062, "largest_force_left_eV_per_angstrom": 0.114, "dopants": {"Mg": {"effective_coordination_number": 3.97, "oxygen_bond_angstrom": 1.996, "share_of_its_oxygens_on_Si": 0.7, "share_of_its_oxygens_on_Hf": 0.4}, "Zr": {"effective_coordination_number": 4.59, "oxygen_bond_angstrom": 2.029, "share_of_its_oxygens_on_Si": 0.33, "share_of_its_oxygens_on_Hf": 0.67}}, "Si_O_Si_bridges": 39, "oxygens_on_one_Si": 18, "O_O_bonds": 0}, "structure_from_the_learned_potentials": {"cell_angstrom": [10.5, 10.5, 28.0], "elements": "O Si O Si O O Si Si O Si O Si O O O O Si O O O O Si Si O O O Si O O O O O Si O O O O Si O O O O Si O O Si Si Si O O O Si O O Si O O O O O O Si Si O O O O O Si Si Si Si O O O O O Hf O Hf O Hf O O O O Hf O O O Hf O O O Hf Hf O O O O O Hf O O O Hf O O O O O Hf Hf Hf Hf Hf Hf O O Hf O O O O Hf Hf O Hf O O Hf O Hf O O O O Hf Hf Hf O O O O O Mg O O O Mg O O Mg Mg O Zr O Zr O O Mg Mg", "tags": "110001111000001110101000011001101010100010010100000011001001111111111100121211121111221212211211111221221222122112122122212212122222111122121211111111111111111111", "positions_angstrom": [[4.208, 8.203, 13.62], [6.385, 3.792, 10.801], [5.775, 4.204, 5.452], [0.482, 7.724, 6.095], [7.397, 4.171, 7.462], [2.411, 3.626, 9.906], [5.436, 9.296, 10.8], [2.536, 5.641, 13.521], [6.79, 3.4, 12.365], [7.151, 4.893, 6.015], [1.87, 5.605, 8.331], [2.647, 4.184, 8.341], [4.549, 8.046, 6.353], [10.038, 4.964, 7.327], [6.945, 2.791, 9.606], [6.85, 5.3, 10.414], [6.416, 6.699, 9.73], [0.224, 9.252, 5.551], [7.779, 7.578, 9.464], [6.677, 8.81, 7.466], [4.778, 3.854, 10.736], [1.114, 0.074, 6.004], [10.056, 5.0, 5.696], [2.691, 8.866, 8.256], [0.391, 0.531, 7.372], [2.684, 5.194, 11.934], [3.293, 3.762, 11.328], [0.072, 7.45, 7.671], [1.223, 1.496, 5.222], [10.402, 5.53, 9.871], [0.569, 1.831, 11.592], [8.544, 4.627, 5.191], [2.458, 9.015, 9.883], [0.797, 4.043, 5.215], [4.771, 9.947, 15.348], [3.434, 2.932, 5.507], [6.543, 9.934, 9.725], [5.918, 7.465, 6.984], [4.088, 4.281, 7.606], [10.306, 6.548, 5.213], [0.079, 4.615, 12.401], [8.363, 1.619, 7.557], [0.286, 5.98, 8.351], [9.774, 10.038, 12.026], [2.669, 10.062, 6.057], [5.144, 6.916, 14.086], [9.507, 0.617, 8.179], [7.537, 9.067, 8.812], [5.611, 6.534, 8.277], [2.092, 7.518, 6.043], [8.942, 9.605, 8.284], [4.738, 3.371, 6.409], [1.931, 7.692, 10.54], [9.701, 1.128, 9.698], [7.131, 2.637, 7.946], [1.788, 3.089, 7.469], [7.939, 2.21, 14.506], [5.706, 2.26, 7.18], [6.842, 6.506, 6.047], [9.375, 4.742, 14.802], [3.888, 9.633, 10.443], [0.093, 0.45, 10.914], [6.604, 3.003, 13.974], [1.556, 6.91, 13.507], [5.525, 7.638, 10.707], [1.696, 4.606, 14.525], [5.972, 9.895, 12.15], [1.332, 10.187, 10.21], [3.441, 9.306, 14.569], [0.158, 4.171, 13.936], [1.808, 2.898, 5.831], [3.081, 8.616, 6.691], [0.313, 0.338, 17.261], [2.087, 9.078, 22.805], [8.766, 2.267, 17.632], [5.587, 9.076, 22.801], [5.557, 7.997, 18.227], [0.364, 6.788, 18.622], [9.094, 8.07, 18.974], [3.838, 2.679, 22.367], [2.466, 8.598, 15.665], [3.866, 1.655, 18.608], [9.104, 0.295, 19.179], [5.79, 2.76, 18.207], [3.84, 4.148, 20.976], [7.339, 4.147, 20.985], [5.498, 4.381, 17.026], [2.096, 6.636, 22.749], [0.289, 8.299, 17.077], [0.336, 4.151, 20.988], [7.336, 2.674, 22.371], [5.582, 7.12, 15.651], [5.472, 0.397, 19.169], [9.086, 6.634, 22.756], [3.972, 6.823, 18.724], [0.39, 1.763, 18.658], [9.552, 10.428, 15.228], [6.631, 6.553, 13.528], [2.048, 5.492, 19.123], [2.09, 3.827, 22.797], [7.341, 1.422, 20.785], [6.159, 8.897, 16.451], [3.845, 6.677, 20.791], [0.329, 1.425, 20.79], [2.013, 0.32, 19.172], [5.59, 5.266, 21.273], [0.334, 9.397, 20.991], [7.34, 6.675, 20.794], [7.307, 5.389, 17.039], [3.836, 9.397, 20.984], [9.085, 3.826, 22.805], [7.851, 6.102, 15.128], [2.074, 4.272, 17.322], [3.838, 7.928, 22.378], [1.956, 9.592, 17.441], [0.337, 7.93, 22.384], [9.087, 5.267, 21.281], [2.174, 2.856, 18.867], [5.588, 1.383, 22.737], [7.337, 7.927, 22.381], [3.836, 1.422, 20.785], [7.926, 7.803, 16.758], [7.339, 9.394, 20.986], [5.588, 6.633, 22.75], [9.175, 9.454, 17.536], [0.335, 2.679, 22.375], [0.578, 2.943, 16.938], [5.588, 0.01, 21.268], [0.339, 6.678, 20.799], [9.085, 9.078, 22.809], [2.085, 0.014, 21.274], [5.584, 3.825, 22.798], [7.528, 6.666, 18.623], [4.063, 5.695, 14.057], [3.76, 3.071, 16.69], [5.655, 5.489, 19.074], [2.085, 1.387, 22.742], [9.085, 0.014, 21.274], [7.25, 1.358, 18.672], [2.09, 5.267, 21.275], [2.78, 0.197, 14.056], [9.083, 1.384, 22.748], [9.183, 5.556, 19.111], [3.831, 5.552, 17.174], [5.402, 1.952, 14.233], [0.926, 6.388, 11.431], [7.329, 10.392, 17.254], [0.815, 5.832, 16.896], [3.369, 0.505, 17.074], [5.898, 0.134, 13.797], [7.154, 9.381, 14.62], [9.346, 7.495, 14.471], [3.89, 1.484, 15.388], [1.742, 1.574, 13.082], [3.107, 2.699, 12.455], [9.507, 1.939, 15.708], [0.287, 2.548, 14.221], [8.9, 9.296, 13.752], [6.389, 4.255, 15.046], [2.336, 8.04, 18.64], [0.759, 7.208, 15.344], [0.248, 3.62, 10.717]]}, "structure_after_r2SCAN": {"cell_angstrom": [10.5, 10.5, 28.0], "elements": "O Si O Si O O Si Si O Si O Si O O O O Si O O O O Si Si O O O Si O O O O O Si O O O O Si O O O O Si O O Si Si Si O O O Si O O Si O O O O O O Si Si O O O O O Si Si Si Si O O O O O Hf O Hf O Hf O O O O Hf O O O Hf O O O Hf Hf O O O O O Hf O O O Hf O O O O O Hf Hf Hf Hf Hf Hf O O Hf O O O O Hf Hf O Hf O O Hf O Hf O O O O Hf Hf Hf O O O O O Mg O O O Mg O O Mg Mg O Zr O Zr O O Mg Mg", "tags": "110001111000001110101000011001101010100010010100000011001001111111111100121211121111221212211211111221221222122112122122212212122222111122121211111111111111111111", "positions_angstrom": [[4.638, 8.281, 13.444], [6.539, 3.822, 10.72], [5.775, 4.204, 5.452], [0.482, 7.724, 6.095], [7.397, 4.171, 7.462], [2.522, 3.678, 9.934], [5.443, 9.452, 10.769], [3.042, 5.812, 13.385], [7.19, 3.56, 12.198], [7.151, 4.893, 6.015], [1.87, 5.605, 8.331], [2.647, 4.184, 8.341], [4.549, 8.046, 6.353], [10.038, 4.964, 7.327], [7.095, 2.8, 9.583], [6.79, 5.372, 10.379], [6.383, 6.776, 9.728], [0.224, 9.252, 5.551], [7.776, 7.594, 9.466], [6.677, 8.81, 7.466], [4.952, 3.622, 10.727], [1.114, 0.074, 6.004], [10.056, 5.0, 5.696], [2.691, 8.866, 8.256], [0.391, 0.531, 7.372], [3.12, 5.33, 11.811], [3.484, 3.796, 11.311], [0.072, 7.45, 7.671], [1.223, 1.496, 5.222], [10.448, 5.6, 9.893], [0.706, 1.996, 11.448], [8.544, 4.627, 5.191], [2.509, 9.159, 9.833], [0.797, 4.043, 5.215], [5.243, 10.149, 15.067], [3.434, 2.932, 5.507], [6.627, 9.997, 9.739], [5.918, 7.465, 6.984], [4.088, 4.281, 7.606], [10.306, 6.548, 5.213], [0.549, 4.764, 12.344], [8.363, 1.619, 7.557], [0.286, 5.98, 8.351], [10.05, 10.167, 11.901], [2.669, 10.062, 6.057], [5.647, 7.063, 13.859], [9.507, 0.617, 8.179], [7.537, 9.067, 8.812], [5.611, 6.534, 8.277], [2.092, 7.518, 6.043], [8.942, 9.605, 8.284], [4.738, 3.371, 6.409], [1.943, 7.926, 10.605], [9.701, 1.197, 9.664], [7.131, 2.637, 7.946], [1.788, 3.089, 7.469], [8.305, 2.295, 14.231], [5.706, 2.26, 7.18], [6.842, 6.506, 6.047], [9.839, 4.724, 14.694], [3.94, 9.782, 10.299], [0.234, 0.622, 10.768], [7.028, 3.214, 13.793], [2.061, 7.066, 13.373], [5.547, 7.775, 10.711], [2.207, 4.79, 14.448], [5.758, 10.227, 12.089], [1.472, 10.418, 10.044], [3.943, 9.514, 14.278], [0.691, 4.299, 13.859], [1.808, 2.898, 5.831], [3.081, 8.616, 6.691], [0.757, 0.784, 16.889], [2.564, 9.527, 22.438], [9.124, 2.686, 17.264], [6.064, 9.525, 22.434], [6.004, 8.4, 17.896], [0.843, 7.231, 18.288], [9.57, 8.477, 18.66], [4.315, 3.128, 22.0], [2.974, 8.856, 15.428], [4.335, 2.077, 18.156], [9.568, 0.728, 18.816], [6.236, 3.159, 17.85], [4.317, 4.597, 20.609], [7.817, 4.596, 20.618], [5.935, 4.816, 16.718], [2.573, 7.084, 22.383], [0.758, 8.724, 16.754], [0.814, 4.6, 20.622], [7.814, 3.123, 22.005], [6.146, 7.263, 15.416], [5.903, 0.801, 18.787], [9.564, 7.083, 22.39], [4.404, 7.255, 18.366], [0.91, 2.171, 18.325], [9.913, 10.624, 15.032], [7.135, 6.733, 13.27], [2.521, 5.934, 18.786], [2.568, 4.276, 22.43], [7.819, 1.871, 20.419], [6.647, 9.166, 16.121], [4.323, 7.125, 20.424], [0.807, 1.874, 20.424], [2.495, 0.744, 18.787], [6.067, 5.714, 20.906], [0.812, 9.846, 20.624], [7.818, 7.124, 20.428], [7.832, 5.685, 16.777], [4.313, 9.845, 20.618], [9.563, 4.274, 22.438], [8.357, 6.253, 14.868], [2.52, 4.681, 16.981], [4.316, 8.376, 22.011], [2.412, 10.021, 17.054], [0.814, 8.379, 22.018], [9.565, 5.715, 20.914], [2.679, 3.279, 18.532], [6.066, 1.831, 22.37], [7.815, 8.376, 22.014], [4.314, 1.87, 20.418], [8.429, 8.14, 16.454], [7.817, 9.843, 20.62], [6.066, 7.081, 22.384], [9.63, 9.851, 17.205], [0.813, 3.127, 22.008], [0.99, 3.367, 16.678], [6.066, 0.459, 20.901], [0.817, 7.126, 20.432], [9.563, 9.526, 22.442], [2.563, 0.462, 20.907], [6.062, 4.273, 22.431], [8.03, 7.042, 18.279], [4.59, 5.802, 13.874], [4.206, 3.51, 16.357], [6.104, 5.905, 18.711], [2.563, 1.835, 22.375], [9.563, 0.463, 20.908], [7.68, 1.737, 18.305], [2.568, 5.716, 20.908], [3.148, 0.321, 13.749], [9.561, 1.832, 22.381], [9.676, 5.961, 18.777], [4.25, 5.986, 16.836], [5.766, 2.259, 14.035], [1.185, 6.458, 11.406], [7.756, 10.726, 16.908], [1.239, 6.229, 16.597], [3.735, 0.992, 16.591], [6.409, 0.484, 13.605], [7.564, 9.543, 14.226], [9.871, 7.557, 14.236], [4.035, 2.049, 14.823], [1.952, 1.534, 12.825], [3.252, 2.864, 12.564], [9.905, 2.236, 15.465], [0.83, 2.672, 14.079], [9.371, 9.39, 13.609], [6.919, 4.493, 14.82], [2.8, 8.497, 18.304], [1.296, 7.556, 15.113], [0.369, 3.772, 10.67]]}, "run_times": ["melt and quench of 2 cells with the learned potential PET-MAD, 64 runs (162 atoms): 2,016 to 4,498 s each on 4 vCPUs (AMD EPYC, Intel Xeon).", "r²SCAN relaxation, 128 runs (162 atoms): 100 to 1,011 s each on 16 vCPUs (AMD EPYC, Intel Xeon).", "HSE06 single point, 4 runs (162 atoms): 415 to 846 s each on 16 vCPUs (AMD EPYC, Intel Xeon)."]}